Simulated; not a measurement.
{"formula": "BaPt2Au", "space_group": "R-3m", "property": "optical response and colour of a metal", "method": {"name": "r²SCAN", "program": "dft", "known_error": "In our tests on 21 metals, its reflectance near 633 nm missed the measured one by 4 percentage points in the median, but by 19 to 28 in copper, TiN and AuAl₂, and in an earlier test by 38 in VN."}, "notes": ["The spectrum is that of independent particles, without local fields or spin–orbit coupling. The free electrons' damping isn't calculated, but taken as 0.1 eV. The transitions between bands are smeared by 0.1 eV, and their lifetimes, which would smooth peaks and dips, are left out.", "r²SCAN puts the filled d bands of Au too high, so any transitions from them begin too low, in a true metal by some tenths of an eV.", "The lowest plasmon is taken as the first energy at which ε₁ rises through zero with an ε₂ under 2, or under 5 if that zero is sharp. The strongest peak of energy loss can lie far higher. Over 8 eV ε₁ often grazes zero, so the plasmon can be many eV wide, and another zero could have counted. Its energy hasn't been tested against measurement."], "values": {"unscreened_plasma_energy_of_free_electrons_eV": 6.11, "least_unscreened_plasma_energy_over_polarisations_eV": 2.19, "polarisation_of_plasmon_and_onset": "across c", "lowest_plasmon_eV": 10.02, "interband_onset_eV": null, "reflectance_percent": {"450 nm": 43, "550 nm": 48, "633 nm": 55, "650 nm": 55}, "permittivity_at_633_nm": {"ε1": -2.2, "ε2": 6.4}, "interband_ε2": {"0.5 eV": 14, "0.75 eV": 6.5, "1 eV": 4.1, "1.25 eV": 4.2, "1.5 eV": 5.0, "2 eV": 5.8, "3 eV": 6.8, "5 eV": 5.0}, "plasmonic_quality_−ε1/ε2_at_633_nm": 0.35, "colour_CIELAB": {"L*": 75, "a*": 5, "b*": 7, "C*": 9}, "sunlight_absorbed_by_an_opaque_piece_percent": 42, "daylight_through_a_10_nm_film_percent": 44, "width_of_hyperbolic_range_eV": 1.41, "absorption_of_a_small_sphere_in_water_um2_per_um3": {"400 to 700 nm": 23, "700 to 1350 nm": 3.2}, "mean_interband_ε2_from_800_to_2500_nm": 5.8}, "structure": {"cell": {"a": 4.664, "c": 16.206}, "sites": [["Ba", "3a", 0, 0, 0], ["Pt", "6c", 0, 0, 0.1818], ["Au", "3b", 0, 0, 0.5]], "relaxed_in": "r²SCAN", "starting_structure": "a calculated one from the Alexandria database"}, "ground_state": {"method": "r²SCAN", "program": "dft", "energy_above_hull_meV_per_atom": 71, "magnetic_order": "none"}, "notes_on_the_results": {"notes": ["A reflectance is a flat surface's at normal incidence, and the colour is that of its mirror reflection in daylight. They and ε are means over polarisations. The film is free-standing, and the sunlight is AM1.5G. The sphere is far smaller than the wavelength, and a value for a range is a mean over photon energy.", "The crystal is so anisotropic that the film is calculated from the whole tensor of ε, and not from its mean. The film's value is the daylight that passes through flat grains which are much wider than the wavelength, averaged over all their orientations, for unpolarised light that falls face on. A single crystal 10 nm thick would pass 37 to 52%, depending on its orientation. A film whose grains are far smaller than its thickness would pass 45%, by Bruggeman's effective medium. We haven't tested either model of the grains against a measured film, and grains of a size between them can give a value outside both.", "The free electrons' plasma energy is 6.11 eV (7.3 across c and 2.2 along c). The plasmon is given for light polarised across c, where the crystal conducts best. That polarisation's ε₁ first rises through zero at 5.59 eV, but with an ε₂ of 2.7 that is too damped to count as a plasmon. With such a loss a zero counts only if its width is under a fifth of its energy, and this one's width is 1.98 eV. The lowest zero that is sharp, or has little loss, is the plasmon at 10.02 eV. By axis, the lowest plasmons are: none under 8 eV (a zero at 5.59 eV is too damped) across c and 0.69 eV along c.", "Up to 8 eV, the mean ε₂ of the transitions between bands has local peaks of 7.7 at 3.9 eV and 4.4 at 7.6 eV. For light polarised across c, the ε₂ of the transitions between bands is already over 1 at 0.3 eV, the lowest energy that is looked at, so no onset is given. A clear window, in which it stays under 1 just above the plasmon, is looked for only where the plasmon lies under 5 eV.", "At 633 nm, by axis, ε is −8.6 + 8.1i across c and 11 + 3.0i along c. Depending on the polarisation, it reflects 67% across c and 29% along c, a contrast of 38 points.", "The absorption of a small sphere of it in water has no strong, clear peak between 0.5 and 5 eV, but rises to 78 μm² per μm³ by 5 eV. The sphere's plasmon needs ε₁ near −3.5 and a small ε₂.", "From 0.75 eV to 2.16 eV the crystal is hyperbolic: ε₁ is negative for one polarisation and positive for another, and in both larger in size than ε₂. The loss matters least at 0.96 eV, where ε is −53 + 12i across c and 5.0 + 0.80i along c. Its lower end is set by the positive ε₁, and just beyond it ε is 1.2 + 1.4i along c. Its upper end is set by the negative ε₁, and just beyond it ε is −6.2 + 6.4i across c."]}, "run_times": {"this_property": ["r²SCAN single point with independent-particle optics (4 atoms, 675 k-points, 78 bands, k·p interpolation between the k-points): 69 s on 4 vCPUs (Intel Xeon)."]}}